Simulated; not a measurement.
{"formula": "Sc3NbRu4", "space_group": "I4/mmm", "property": "orbital make-up of the electronic states", "method": {"name": "r²SCAN, with Löwdin's projections of the states", "program": "our DFT code", "known_error": "In our tests on 61 crystals, our DFT code and VASP agreed within 0.05 eV on a centre and 1 point on a share nine times in ten, but another choice of orbitals often changes a share by 10 to 60% of itself, and typically moves a centre by 0.1 eV, or by 0.3 for an early metal's d and 0.7 for a metal's p."}, "notes": ["Our DFT code projects the states on free atoms' orbitals, made orthogonal by Löwdin's method, and our own script averages over energy, so counts and shares are approximate.", "A shell's centre is the mean energy of the middle 80% of its filled states, over all its element's atoms, and its marks are the means around their 10% and 90% points. Its count includes its share of the bonds, so a formally empty shell has one too.", "Energies are from the Fermi level, and states are counted down to −12 eV, or −17 for Sc 3d and Nb 4d. A shell may have gaps between its marks, so its centre is a mean and needn't be a level. Weight in a distant band can pull a mark far out, and the centre too.", "Densities of states are of both spins, and are converged to about 5%, except beside narrow peaks and in dips. Those at the Fermi level are averaged over about 0.1 eV, so beside a steep edge they take in its tail.", "The rest of the states lies in shells that aren't named, such as most elements' outer s, or in no orbital, as between the atoms. Most metals' empty p shells aren't projected on, so their neighbours' counts and shares take in part of that weight.", "The d shell of Sc is wide enough to take in part of the neighbours' states, so its weight in the filled states and at the Fermi level can be too high."], "values": {"filled_shells": {"Sc 3d": {"electrons_per_atom": 1.8, "centre_eV": -1.95, "lower_mark_eV": -3.6, "upper_mark_eV": -0.5}, "Nb 4d": {"electrons_per_atom": 4.0, "centre_eV": -2.66, "lower_mark_eV": -3.9, "upper_mark_eV": -0.7}, "Ru 4d": {"electrons_per_atom": 7.5, "centre_eV": -2.03, "lower_mark_eV": -3.5, "upper_mark_eV": -0.7}}, "states_at_the_fermi_level_per_eV_per_atom": 0.39, "mean_states_per_eV_per_atom_in_ranges_from_the_fermi_level": {"−1.5 to 0 eV": 1.26, "−0.3 to 0 eV": 0.57, "0 to 0.3 eV": 0.33, "0 to 1.5 eV": 0.3}, "shares_at_the_fermi_level_percent": {"Ru 4d": 35, "Sc 3d": 24, "Nb 4d": 13, "the rest": 28}, "states_at_the_fermi_level_per_eV_per_atom_of_its_element": {"Sc 3d": 0.25, "Nb 4d": 0.41, "Ru 4d": 0.27}}, "structure": {"cell": {"a": 4.494, "c": 12.742}, "sites": [["Sc", "2a", 0, 0, 0], ["Sc", "4e", 0, 0, 0.2487], ["Nb", "2b", 0, 0, 0.5], ["Ru", "8g", 0, 0.5, 0.1207]], "relaxed_in": "r²SCAN", "starting_structure": "a calculated one from the Alexandria database"}, "ground_state": {"method": "r²SCAN", "program": "our DFT code", "energy_above_hull_meV_per_atom": 0, "magnetic_order": "none"}, "notes_on_the_results": {"notes": ["Within 1.5 eV of the Fermi level the density of states, per eV and atom and averaged over about 0.1 eV, is highest (1.97) at −1.15 eV. Within 1.5 eV of the Fermi level it is lowest (0.17) at +0.95 eV."]}, "run_times": {"this_property": ["Our DFT code, r²SCAN single point with density of states (8 atoms, 9×9×9 k-mesh, 16×16×16 k-mesh for the density of states): 16 s on 16 vCPUs (AMD EPYC)."]}}